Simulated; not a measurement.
{"series": "HCl splitting across B–O in amorphous films", "what_changes": "the film", "about": "These values are gathered from the members' own records, and the series may have further members that aren't given here. A pair of members is compared in the methods that have both. The methods disagree on it if two put it in opposite orders, each by more than any stated margin, and it's otherwise too close to tell if one is within that margin. Signs are counted likewise. A percentage is null where the mean size is within the margin. Agreement between methods doesn't show that they're right.", "quantities": [{"quantity": "the lowest top over the free gas, in eV", "methods_and_checks": ["Plane-wave PAW DFT in VASP 6.6.1, at Γ, in periodic amorphous cells with no surface, which a learned potential quenched or annealed and DFT relaxed. The learned potential PET-MAD searched the bonds, and r²SCAN+rVV10 repeated a few. The other methods are single points at its structures. A molecule H–Y splits across a bond M–X, to give M–Y and X–H. It reacts, with no second one to help it, and energies have no zero-point term. A top is a path's highest saddle, and its barrier counts from the lowest minimum found before it, inside the film. A lowest value is among the few bonds that DFT repeated, and a typical one is a mean over about three near the potential's median. Energies over the free gas include the strain of making room in a cell of fixed volume, which a surface would spare, and which can outweigh the bonds' own energies in a dense film or for a large molecule. At a metal, Y usually ends among several cations, of which M is only one and needn't be the nearest, so a film's different bonds can give much the same products. In a silicate X may have no second Si, so that the reaction there cuts no bridge between two Si. These reactions missed our thin check against measurements: the lowest energies of reaction were about 1.1 eV (530%) too low, the measured ones lay between our lowest and typical ones, and one of three orders was wrong. In small molecules all four functionals put such tops about 0.2 eV (15%) under CCSD(T)'s, so their agreement doesn't bound the error. A typical value is also unsure by about 0.2 eV (11 to 27%), from the choice of bonds. In films with a metal, a harder search moved values by up to 0.4 eV (about half their size), and a large molecule's typical ones by far more."], "members": [{"member": "borophosphosilicate glass with three B and two P to 14 Si", "note": "M and X stay bonded.", "r²SCAN+rVV10": 0.7, "r²SCAN": 0.98, "rev-vdW-DF2": 0.77, "PBE0-D3(BJ)": 0.78}, {"member": "borosilicate glass with four B to 15 Si", "note": "M and X stay bonded.", "r²SCAN+rVV10": 0.42, "r²SCAN": 0.67, "rev-vdW-DF2": 0.45, "PBE0-D3(BJ)": 0.47}], "agreement": {"margin": 0.1, "all methods": {"on_each_member's_sign": {"agree": 2, "disagree": 0}, "on_each_pair's_order": {"agree": 1, "disagree": 0}}, "r²SCAN against r²SCAN+rVV10": {"on_each_member's_sign": {"agree": 2, "disagree": 0}, "on_each_pair's_order": {"agree": 1, "disagree": 0}, "mean_difference": 0.265, "mean_absolute_difference_as_percent_of_the_mean_size": 47.3, "mean_absolute_difference_in_changes_between_members_as_percent_of_their_mean_size": 10.7}, "rev-vdW-DF2 against r²SCAN+rVV10": {"on_each_member's_sign": {"agree": 2, "disagree": 0}, "on_each_pair's_order": {"agree": 1, "disagree": 0}, "mean_difference": 0.05, "mean_absolute_difference_as_percent_of_the_mean_size": 8.9, "mean_absolute_difference_in_changes_between_members_as_percent_of_their_mean_size": 14.3}, "PBE0-D3(BJ) against r²SCAN+rVV10": {"on_each_member's_sign": {"agree": 2, "disagree": 0}, "on_each_pair's_order": {"agree": 1, "disagree": 0}, "mean_difference": 0.065, "mean_absolute_difference_as_percent_of_the_mean_size": 11.6, "mean_absolute_difference_in_changes_between_members_as_percent_of_their_mean_size": 10.7}}}, {"quantity": "the barrier at the bond with the lowest top, in eV", "methods_and_checks": ["Plane-wave PAW DFT in VASP 6.6.1, at Γ, in periodic amorphous cells with no surface, which a learned potential quenched or annealed and DFT relaxed. The learned potential PET-MAD searched the bonds, and r²SCAN+rVV10 repeated a few. The other methods are single points at its structures. A molecule H–Y splits across a bond M–X, to give M–Y and X–H. It reacts, with no second one to help it, and energies have no zero-point term. A top is a path's highest saddle, and its barrier counts from the lowest minimum found before it, inside the film. A lowest value is among the few bonds that DFT repeated, and a typical one is a mean over about three near the potential's median. Energies over the free gas include the strain of making room in a cell of fixed volume, which a surface would spare, and which can outweigh the bonds' own energies in a dense film or for a large molecule. At a metal, Y usually ends among several cations, of which M is only one and needn't be the nearest, so a film's different bonds can give much the same products. In a silicate X may have no second Si, so that the reaction there cuts no bridge between two Si. These reactions missed our thin check against measurements: the lowest energies of reaction were about 1.1 eV (530%) too low, the measured ones lay between our lowest and typical ones, and one of three orders was wrong. In small molecules all four functionals put such tops about 0.2 eV (15%) under CCSD(T)'s, so their agreement doesn't bound the error. A typical value is also unsure by about 0.2 eV (11 to 27%), from the choice of bonds. In films with a metal, a harder search moved values by up to 0.4 eV (about half their size), and a large molecule's typical ones by far more."], "members": [{"member": "borophosphosilicate glass with three B and two P to 14 Si", "note": "M and X stay bonded.", "r²SCAN+rVV10": 0.95, "r²SCAN": 0.95, "rev-vdW-DF2": 0.93, "PBE0-D3(BJ)": 0.98}, {"member": "borosilicate glass with four B to 15 Si", "note": "M and X stay bonded.", "r²SCAN+rVV10": 0.88, "r²SCAN": 0.91, "rev-vdW-DF2": 0.9, "PBE0-D3(BJ)": 0.94}], "agreement": {"margin": 0.1, "all methods": {"on_each_member's_sign": {"agree": 2, "disagree": 0}, "on_each_pair's_order": {"agree": 0, "disagree": 0, "too_close_to_tell": 1}}, "r²SCAN against r²SCAN+rVV10": {"on_each_member's_sign": {"agree": 2, "disagree": 0}, "on_each_pair's_order": {"agree": 0, "disagree": 0, "too_close_to_tell": 1}, "mean_difference": 0.015, "mean_absolute_difference_as_percent_of_the_mean_size": 1.6, "mean_absolute_difference_in_changes_between_members_as_percent_of_their_mean_size": null}, "rev-vdW-DF2 against r²SCAN+rVV10": {"on_each_member's_sign": {"agree": 2, "disagree": 0}, "on_each_pair's_order": {"agree": 0, "disagree": 0, "too_close_to_tell": 1}, "mean_difference": 0.0, "mean_absolute_difference_as_percent_of_the_mean_size": 2.2, "mean_absolute_difference_in_changes_between_members_as_percent_of_their_mean_size": null}, "PBE0-D3(BJ) against r²SCAN+rVV10": {"on_each_member's_sign": {"agree": 2, "disagree": 0}, "on_each_pair's_order": {"agree": 0, "disagree": 0, "too_close_to_tell": 1}, "mean_difference": 0.045, "mean_absolute_difference_as_percent_of_the_mean_size": 4.9, "mean_absolute_difference_in_changes_between_members_as_percent_of_their_mean_size": null}}}, {"quantity": "the lowest energy of reaction, in eV", "methods_and_checks": ["Plane-wave PAW DFT in VASP 6.6.1, at Γ, in periodic amorphous cells with no surface, which a learned potential quenched or annealed and DFT relaxed. The learned potential PET-MAD searched the bonds, and r²SCAN+rVV10 repeated a few. The other methods are single points at its structures. A molecule H–Y splits across a bond M–X, to give M–Y and X–H. It reacts, with no second one to help it, and energies have no zero-point term. A top is a path's highest saddle, and its barrier counts from the lowest minimum found before it, inside the film. A lowest value is among the few bonds that DFT repeated, and a typical one is a mean over about three near the potential's median. Energies over the free gas include the strain of making room in a cell of fixed volume, which a surface would spare, and which can outweigh the bonds' own energies in a dense film or for a large molecule. At a metal, Y usually ends among several cations, of which M is only one and needn't be the nearest, so a film's different bonds can give much the same products. In a silicate X may have no second Si, so that the reaction there cuts no bridge between two Si. These reactions missed our thin check against measurements: the lowest energies of reaction were about 1.1 eV (530%) too low, the measured ones lay between our lowest and typical ones, and one of three orders was wrong. In small molecules all four functionals put such tops about 0.2 eV (15%) under CCSD(T)'s, so their agreement doesn't bound the error. A typical value is also unsure by about 0.2 eV (11 to 27%), from the choice of bonds. In films with a metal, a harder search moved values by up to 0.4 eV (about half their size), and a large molecule's typical ones by far more."], "members": [{"member": "borophosphosilicate glass with three B and two P to 14 Si", "note": "M and X stay bonded.", "r²SCAN+rVV10": -0.51, "r²SCAN": -0.21, "rev-vdW-DF2": -0.42, "PBE0-D3(BJ)": -0.49}, {"member": "borosilicate glass with four B to 15 Si", "r²SCAN+rVV10": -0.41, "r²SCAN": -0.2, "rev-vdW-DF2": -0.43, "PBE0-D3(BJ)": -0.43}], "agreement": {"margin": 0.1, "all methods": {"on_each_member's_sign": {"agree": 2, "disagree": 0}, "on_each_pair's_order": {"agree": 0, "disagree": 0, "too_close_to_tell": 1}}, "r²SCAN against r²SCAN+rVV10": {"on_each_member's_sign": {"agree": 2, "disagree": 0}, "on_each_pair's_order": {"agree": 0, "disagree": 0, "too_close_to_tell": 1}, "mean_difference": 0.255, "mean_absolute_difference_as_percent_of_the_mean_size": 55.4, "mean_absolute_difference_in_changes_between_members_as_percent_of_their_mean_size": 90.0}, "rev-vdW-DF2 against r²SCAN+rVV10": {"on_each_member's_sign": {"agree": 2, "disagree": 0}, "on_each_pair's_order": {"agree": 0, "disagree": 0, "too_close_to_tell": 1}, "mean_difference": 0.035, "mean_absolute_difference_as_percent_of_the_mean_size": 12.0, "mean_absolute_difference_in_changes_between_members_as_percent_of_their_mean_size": 110.0}, "PBE0-D3(BJ) against r²SCAN+rVV10": {"on_each_member's_sign": {"agree": 2, "disagree": 0}, "on_each_pair's_order": {"agree": 0, "disagree": 0, "too_close_to_tell": 1}, "mean_difference": 0.0, "mean_absolute_difference_as_percent_of_the_mean_size": 4.3, "mean_absolute_difference_in_changes_between_members_as_percent_of_their_mean_size": 40.0}}}, {"quantity": "a typical top over the free gas, in eV", "methods_and_checks": ["Plane-wave PAW DFT in VASP 6.6.1, at Γ, in periodic amorphous cells with no surface, which a learned potential quenched or annealed and DFT relaxed. The learned potential PET-MAD searched the bonds, and r²SCAN+rVV10 repeated a few. The other methods are single points at its structures. A molecule H–Y splits across a bond M–X, to give M–Y and X–H. It reacts, with no second one to help it, and energies have no zero-point term. A top is a path's highest saddle, and its barrier counts from the lowest minimum found before it, inside the film. A lowest value is among the few bonds that DFT repeated, and a typical one is a mean over about three near the potential's median. Energies over the free gas include the strain of making room in a cell of fixed volume, which a surface would spare, and which can outweigh the bonds' own energies in a dense film or for a large molecule. At a metal, Y usually ends among several cations, of which M is only one and needn't be the nearest, so a film's different bonds can give much the same products. In a silicate X may have no second Si, so that the reaction there cuts no bridge between two Si. These reactions missed our thin check against measurements: the lowest energies of reaction were about 1.1 eV (530%) too low, the measured ones lay between our lowest and typical ones, and one of three orders was wrong. In small molecules all four functionals put such tops about 0.2 eV (15%) under CCSD(T)'s, so their agreement doesn't bound the error. A typical value is also unsure by about 0.2 eV (11 to 27%), from the choice of bonds. In films with a metal, a harder search moved values by up to 0.4 eV (about half their size), and a large molecule's typical ones by far more."], "members": [{"member": "borophosphosilicate glass with three B and two P to 14 Si", "note": "It's over 3 bonds. M and X stay bonded at 1 of them.", "r²SCAN+rVV10": 1.32, "r²SCAN": 1.62, "rev-vdW-DF2": 1.42, "PBE0-D3(BJ)": 1.46}, {"member": "borosilicate glass with four B to 15 Si", "note": "It's over 3 bonds. M and X stay bonded at 1 of them.", "r²SCAN+rVV10": 0.86, "r²SCAN": 1.14, "rev-vdW-DF2": 0.89, "PBE0-D3(BJ)": 0.96}], "agreement": {"margin": 0.1, "all methods": {"on_each_member's_sign": {"agree": 2, "disagree": 0}, "on_each_pair's_order": {"agree": 1, "disagree": 0}}, "r²SCAN against r²SCAN+rVV10": {"on_each_member's_sign": {"agree": 2, "disagree": 0}, "on_each_pair's_order": {"agree": 1, "disagree": 0}, "mean_difference": 0.29, "mean_absolute_difference_as_percent_of_the_mean_size": 26.6, "mean_absolute_difference_in_changes_between_members_as_percent_of_their_mean_size": 4.3}, "rev-vdW-DF2 against r²SCAN+rVV10": {"on_each_member's_sign": {"agree": 2, "disagree": 0}, "on_each_pair's_order": {"agree": 1, "disagree": 0}, "mean_difference": 0.065, "mean_absolute_difference_as_percent_of_the_mean_size": 6.0, "mean_absolute_difference_in_changes_between_members_as_percent_of_their_mean_size": 15.2}, "PBE0-D3(BJ) against r²SCAN+rVV10": {"on_each_member's_sign": {"agree": 2, "disagree": 0}, "on_each_pair's_order": {"agree": 1, "disagree": 0}, "mean_difference": 0.12, "mean_absolute_difference_as_percent_of_the_mean_size": 11.0, "mean_absolute_difference_in_changes_between_members_as_percent_of_their_mean_size": 8.7}}}, {"quantity": "a typical barrier, in eV", "methods_and_checks": ["Plane-wave PAW DFT in VASP 6.6.1, at Γ, in periodic amorphous cells with no surface, which a learned potential quenched or annealed and DFT relaxed. The learned potential PET-MAD searched the bonds, and r²SCAN+rVV10 repeated a few. The other methods are single points at its structures. A molecule H–Y splits across a bond M–X, to give M–Y and X–H. It reacts, with no second one to help it, and energies have no zero-point term. A top is a path's highest saddle, and its barrier counts from the lowest minimum found before it, inside the film. A lowest value is among the few bonds that DFT repeated, and a typical one is a mean over about three near the potential's median. Energies over the free gas include the strain of making room in a cell of fixed volume, which a surface would spare, and which can outweigh the bonds' own energies in a dense film or for a large molecule. At a metal, Y usually ends among several cations, of which M is only one and needn't be the nearest, so a film's different bonds can give much the same products. In a silicate X may have no second Si, so that the reaction there cuts no bridge between two Si. These reactions missed our thin check against measurements: the lowest energies of reaction were about 1.1 eV (530%) too low, the measured ones lay between our lowest and typical ones, and one of three orders was wrong. In small molecules all four functionals put such tops about 0.2 eV (15%) under CCSD(T)'s, so their agreement doesn't bound the error. A typical value is also unsure by about 0.2 eV (11 to 27%), from the choice of bonds. In films with a metal, a harder search moved values by up to 0.4 eV (about half their size), and a large molecule's typical ones by far more."], "members": [{"member": "borophosphosilicate glass with three B and two P to 14 Si", "note": "It's over 3 bonds. M and X stay bonded at 1 of them.", "r²SCAN+rVV10": 1.51, "r²SCAN": 1.53, "rev-vdW-DF2": 1.51, "PBE0-D3(BJ)": 1.59}, {"member": "borosilicate glass with four B to 15 Si", "note": "It's over 3 bonds. M and X stay bonded at 1 of them.", "r²SCAN+rVV10": 1.06, "r²SCAN": 1.08, "rev-vdW-DF2": 1.01, "PBE0-D3(BJ)": 1.08}], "agreement": {"margin": 0.1, "all methods": {"on_each_member's_sign": {"agree": 2, "disagree": 0}, "on_each_pair's_order": {"agree": 1, "disagree": 0}}, "r²SCAN against r²SCAN+rVV10": {"on_each_member's_sign": {"agree": 2, "disagree": 0}, "on_each_pair's_order": {"agree": 1, "disagree": 0}, "mean_difference": 0.02, "mean_absolute_difference_as_percent_of_the_mean_size": 1.6, "mean_absolute_difference_in_changes_between_members_as_percent_of_their_mean_size": 0.0}, "rev-vdW-DF2 against r²SCAN+rVV10": {"on_each_member's_sign": {"agree": 2, "disagree": 0}, "on_each_pair's_order": {"agree": 1, "disagree": 0}, "mean_difference": -0.025, "mean_absolute_difference_as_percent_of_the_mean_size": 1.9, "mean_absolute_difference_in_changes_between_members_as_percent_of_their_mean_size": 11.1}, "PBE0-D3(BJ) against r²SCAN+rVV10": {"on_each_member's_sign": {"agree": 2, "disagree": 0}, "on_each_pair's_order": {"agree": 1, "disagree": 0}, "mean_difference": 0.05, "mean_absolute_difference_as_percent_of_the_mean_size": 3.9, "mean_absolute_difference_in_changes_between_members_as_percent_of_their_mean_size": 13.3}}}, {"quantity": "a typical energy of reaction, in eV", "methods_and_checks": ["Plane-wave PAW DFT in VASP 6.6.1, at Γ, in periodic amorphous cells with no surface, which a learned potential quenched or annealed and DFT relaxed. The learned potential PET-MAD searched the bonds, and r²SCAN+rVV10 repeated a few. The other methods are single points at its structures. A molecule H–Y splits across a bond M–X, to give M–Y and X–H. It reacts, with no second one to help it, and energies have no zero-point term. A top is a path's highest saddle, and its barrier counts from the lowest minimum found before it, inside the film. A lowest value is among the few bonds that DFT repeated, and a typical one is a mean over about three near the potential's median. Energies over the free gas include the strain of making room in a cell of fixed volume, which a surface would spare, and which can outweigh the bonds' own energies in a dense film or for a large molecule. At a metal, Y usually ends among several cations, of which M is only one and needn't be the nearest, so a film's different bonds can give much the same products. In a silicate X may have no second Si, so that the reaction there cuts no bridge between two Si. These reactions missed our thin check against measurements: the lowest energies of reaction were about 1.1 eV (530%) too low, the measured ones lay between our lowest and typical ones, and one of three orders was wrong. In small molecules all four functionals put such tops about 0.2 eV (15%) under CCSD(T)'s, so their agreement doesn't bound the error. A typical value is also unsure by about 0.2 eV (11 to 27%), from the choice of bonds. In films with a metal, a harder search moved values by up to 0.4 eV (about half their size), and a large molecule's typical ones by far more."], "members": [{"member": "borophosphosilicate glass with three B and two P to 14 Si", "note": "It's over 3 bonds. M and X stay bonded at 1 of them.", "r²SCAN+rVV10": 0.44, "r²SCAN": 0.73, "rev-vdW-DF2": 0.54, "PBE0-D3(BJ)": 0.5}, {"member": "borosilicate glass with four B to 15 Si", "note": "It's over 3 bonds. M and X stay bonded at 1 of them.", "r²SCAN+rVV10": 0.52, "r²SCAN": 0.79, "rev-vdW-DF2": 0.6, "PBE0-D3(BJ)": 0.57}], "agreement": {"margin": 0.1, "all methods": {"on_each_member's_sign": {"agree": 2, "disagree": 0}, "on_each_pair's_order": {"agree": 0, "disagree": 0, "too_close_to_tell": 1}}, "r²SCAN against r²SCAN+rVV10": {"on_each_member's_sign": {"agree": 2, "disagree": 0}, "on_each_pair's_order": {"agree": 0, "disagree": 0, "too_close_to_tell": 1}, "mean_difference": 0.28, "mean_absolute_difference_as_percent_of_the_mean_size": 58.3, "mean_absolute_difference_in_changes_between_members_as_percent_of_their_mean_size": null}, "rev-vdW-DF2 against r²SCAN+rVV10": {"on_each_member's_sign": {"agree": 2, "disagree": 0}, "on_each_pair's_order": {"agree": 0, "disagree": 0, "too_close_to_tell": 1}, "mean_difference": 0.09, "mean_absolute_difference_as_percent_of_the_mean_size": 18.8, "mean_absolute_difference_in_changes_between_members_as_percent_of_their_mean_size": null}, "PBE0-D3(BJ) against r²SCAN+rVV10": {"on_each_member's_sign": {"agree": 2, "disagree": 0}, "on_each_pair's_order": {"agree": 0, "disagree": 0, "too_close_to_tell": 1}, "mean_difference": 0.055, "mean_absolute_difference_as_percent_of_the_mean_size": 11.5, "mean_absolute_difference_in_changes_between_members_as_percent_of_their_mean_size": null}}}]}